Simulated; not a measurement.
{"formula": "CsMnSn2Cl8", "space_group": "P-1", "property": "refractive index and optical absorption", "method": {"name": "r²SCAN+U+rVV10 by independent particles, moved to HSE06's gap, without excitons, local fields, phonons or spin–orbit coupling", "program": "dft", "known_error": "We have no test on magnets, and in our tests on 54 other crystals with direct gaps over 1.2 eV, it missed the refractive index measured below the gap by 3% on average."}, "notes": ["In a magnet one shift for all transitions is crude, and those within an ion's own shell, which colour many such crystals, are missing.", "The onsets share the error of HSE06's gap. In our tests on 44 magnetic insulators of 3d metals, HSE06 missed the measured gap, mostly an edge of absorption, by 0.7 eV on average, and was usually too wide.", "Coordinates of k are in the reciprocal axes of the conventional cell.", "The remaining notes are on the crystal's structure and ground state.", "In our tests on five chlorides and bromides, the gap in r²SCAN with a U was up to 1.5 eV too narrow.", "r²SCAN+U+rVV10 can choose the wrong magnetic order, or give one to a crystal that really has none."], "caution": "The crystal's structure or ground state is in some doubt; see the notes after the results.", "structure": {"cell": {"a": 5.843, "b": 7.14, "c": 8.686, "alpha": 78.99, "beta": 80.91, "gamma": 81.02}, "sites": [["Cs", "1a", 0, 0, 0], ["Mn", "1b", 0, 0, 0.5], ["Sn", "2i", 0.3776, 0.3918, 0.2471], ["Cl", "2i", 0.1907, 0.7078, 0.717], ["Cl", "2i", 0.0983, 0.2373, 0.6087], ["Cl", "2i", 0.3413, 1.0023, 0.3272], ["Cl", "2i", 0.4423, 0.2855, -0.027]], "relaxed_in": "r²SCAN+U+rVV10 (U = 1.7 eV on Mn)", "starting_structure": "a calculated one from the Alexandria database"}, "values": {"refractive_index_at_long_wavelengths": 1.97, "electronic_permittivity": 3.89, "refractive_index_at_589_nm": 2.03, "refractive_index_at_589_nm_by_polarisation": {"at 29° from b": 1.91, "at 38° from a": 2.03, "at 44° from c": 2.15}, "birefringence_at_long_wavelengths": 0.159, "birefringence_at_589_nm": 0.235, "abbe_number": null, "onset_of_direct_absorption_at_1_per_μm_eV": 1.83, "onset_above_band_gap_eV": 0.02, "onset_of_direct_absorption_at_10_per_μm_eV": 3.14, "direct_absorption_at_589_nm_per_μm": 2.5, "efficiency_of_an_ideal_solar_cell_0.5_μm_thick_by_direct_absorption_percent": 22.3}, "ground_state": {"method": "r²SCAN+U+rVV10", "program": "dft", "energy_above_hull_meV_per_atom": 128, "magnetic_order": "ferromagnetic", "kind_of_order_is_decided_in_this_method": false}, "notes_on_the_results": {"notes": ["Every transition is moved up by 0.85 eV, which makes the least direct gap 1.83 eV, as in HSE06. That is also its band gap, to within 0.02 eV.", "The transition across r²SCAN+U+rVV10's least direct gap, at a point near k = (0.39, 0.09, 0.35), is weak: its Kane energy 2|p|²/m is 0.15 eV, as a mean over polarisations. No transition at that point up to 3.0 eV higher has a mean Kane energy of 1 eV.", "Some polarisation reaches 1 per μm at 1.83 eV, and at 2.09 eV all of them do, a spread of 0.26 eV. The first polarisation lies at 48° from a and the last at 40° from c, 89° apart.", "Up to 9 eV, the mean ε₂, smoothed by 0.1 eV, has peaks of 0.60 at 2.0 eV, 1.0 at 3.2 eV and 5.0 at 6.1 eV.", "Light of 589 nm lies above the direct gap, so the index there is the real part of a complex one, which we haven't tested and which can change fast with the wavelength. The mean index doesn't rise from 656 nm to 486, where it is 2.12 and 2.07, so it has no Abbe number.", "Sunlight (AM1.5G) offers 19.3 mA/cm² above the band gap of 1.81 eV, of which a film 500 nm thick on a mirror, with no reflection at its front, absorbs 16.1. With only the radiative loss of a perfect absorber with that gap, a film's efficiency would be 22.3%.", "The remaining notes are on the crystal's structure and ground state.", "The crystal's relaxation moved far from the starting structure.", "The magnetic order is undecided, since the lowest states are too close to rank with confidence.", "The gap depends on the order: in r²SCAN+U+rVV10 and on the same k-points, another state, with opposed spins and no net moment, has a gap that is 0.07 eV wider."]}, "run_times": {"this_property": ["HSE06 single point with band energies (12 atoms, 18 k-points, bands at 9 k-points, spin-polarised): 37 s on 16 vCPUs (Intel Xeon).", "r²SCAN+U+rVV10 single point with independent-particle optics (12 atoms, 140 k-points, 123 bands, k·p interpolation between the k-points, spin-polarised): 1.8 min on 16 vCPUs (Intel Xeon).", "r²SCAN+U+rVV10 single point with independent-particle optics (12 atoms, 140 k-points, 1 k-point for the optics, 25 empty bands, spin-polarised): 86 s on 16 vCPUs (Intel Xeon).", "Together these used 61 vCPU-minutes."]}}